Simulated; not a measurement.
{"formula": "BaMgS2", "space_group": "P4/nmm", "property": "electric field gradients and quadrupole couplings", "method": {"name": "r²SCAN+rVV10", "program": "dft", "known_error": "In our tests on 74 crystals, 83 quadrupole couplings of various elements lay typically 10% from the measured ones, and within 25% four times in five, though small ones can be far off."}, "notes": ["The gradients are for atoms at rest. Vzz is the tensor's principal value of largest size. A coupling is the size of eQVzz/h, for the isotope's tabulated quadrupole moment Q (Stone, IAEA, INDC(NDS)-0833, 2021). A site's number counts its element's sites in the structure's order.", "The remaining notes are on the crystal's structure and ground state.", "The gap in r²SCAN+rVV10 is typically 20 to 30% too narrow, by our tests."], "values": {"sites": {"Ba": {"Vzz_1e21_V_per_m2": 0.95, "asymmetry": 0.0, "isotope": "137Ba", "quadrupole_coupling_size_MHz": 5.43, "highest_NQR_line_MHz": 2.72}, "Mg": {"Vzz_1e21_V_per_m2": 0.029, "asymmetry": 0.0, "Vzz_axis": "along c (towards a neighbouring S)", "isotope": "25Mg", "quadrupole_coupling_size_MHz": 0.142, "highest_NQR_line_MHz": 0.042}, "S1": {"Vzz_1e21_V_per_m2": 3.04, "asymmetry": 0.0, "isotope": "33S", "quadrupole_coupling_size_MHz": 5.09, "highest_NQR_line_MHz": 2.55}, "S2": {"Vzz_1e21_V_per_m2": -0.114, "asymmetry": 0.0, "isotope": "33S", "quadrupole_coupling_size_MHz": 0.191, "highest_NQR_line_MHz": 0.095}}}, "structure": {"origin_choice": 2, "cell": {"a": 4.725, "c": 9.09}, "sites": [["Ba", "2c", 0.25, 0.25, 0.31], ["Mg", "2c", 0.25, 0.25, 0.9104], ["S", "2a", 0.75, 0.25, 0], ["S", "2c", 0.25, 0.25, 0.6463]], "relaxed_in": "r²SCAN+rVV10", "starting_structure": "a calculated one from the Open Quantum Materials Database"}, "ground_state": {"method": "r²SCAN+rVV10", "program": "dft", "energy_above_hull_meV_per_atom": 54, "magnetic_order": "none"}, "notes_on_the_results": {"notes": ["The remaining notes are on the crystal's structure and ground state.", "Another structure of this formula, one from OQMD in space group Pmmn, lies 36 meV per atom below the crystal."]}, "run_times": {"this_property": ["r²SCAN+rVV10 single point with electric field gradients (8 atoms, 192 k-points): 13 s on 4 vCPUs (Intel Xeon)."]}}